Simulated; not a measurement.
{"formula": "CoGa", "space_group": "Pm-3m", "property": "surface energy and work function", "of": {"face": "(1 1 1)", "terminations": ["Ga, with Co at 0.82 Å beneath it as cut", "Co, with Ga at 0.82 Å beneath it as cut"]}, "method": {"name": "r²SCAN on a slab", "program": "dft", "known_error": "In our r²SCAN tests on four faces of Fe and Ni, work functions were 0.25 to 1.0 eV too low, and Fe's mean surface energy matched measurement; other magnets' are untested."}, "notes": ["The slab was started in the crystal's magnetic order, and no other was tried at the face.", "The surface stress is rough: in our test on one face of a metal, it went from 0.8 to 1.9 N/m with the mesh and the thickness.", "The moments are sizes, for each element's outermost atoms, however deep those lie. Each is within a sphere whose radius is about 0.4 of its atom's shortest bond, so a change in that bond at the face changes the value by that alone.", "The slab's two sides differ, so its energy and stress are their means, and any pair of numbers is in the order of the terminations.", "The slab is bare and stoichiometric. A learned potential (PET-OMat) chose its cut and starting positions, from which r²SCAN relaxed it, with its middle held. A reconstruction may have been missed, and no other thickness was tried.", "The remaining notes are on the crystal's structure and ground state.", "r²SCAN can give a metal moments that are too large, or that the real one lacks, and can choose the wrong order."], "caution": "The crystal's structure or ground state is in some doubt; see the notes after the results.", "values": {"mean_surface_energy_J_per_m2": 2.0, "work_function_eV": [4.94, 4.15], "mean_tensile_surface_stress_averaged_over_directions_N_per_m": 1.8, "outer_atoms_move_out_from_slab_middle_A": [{"Ga": 0.01}, {"Co": -0.18}], "moment_within_spheres_of_topmost_atoms_μB": [{"Co": 0.92}, {"Co": 1.81}], "their_moment_within_spheres_in_the_crystal_μB": [{"Co": 0.72}, {"Co": 0.72}]}, "structure": {"cell": {"a": 2.856}, "sites": [["Co", "1a", 0, 0, 0], ["Ga", "1b", 0.5, 0.5, 0.5]], "relaxed_in": "r²SCAN", "starting_structure": "a measured one from the Crystallography Open Database", "slab": {"atoms": 28, "thickness_A": 11.5, "surface_cell": {"a": 4.08, "b": 6.93, "gamma": 90.0}}}, "ground_state": {"method": "r²SCAN", "program": "dft", "energy_above_hull_meV_per_atom": 0, "magnetic_order": "antiferromagnetic"}, "notes_on_the_results": {"notes": ["The cut breaks 42.5 Co–Ga (2.47 Å), 21.2 Co–Co (2.80 to 2.88 Å) and 21.2 Ga–Ga (2.80 to 2.88 Å) bonds per nm², for the two new faces together.", "Another cut of this face gives 1.79 J/m².", "The remaining notes are on the crystal's structure and ground state.", "In its magnetic order, a distortion strains the crystal by up to 1.9%, which is averaged out in the structure that is given."]}, "run_times": {"this_property": ["The learned potential PET-OMat, first guess at the structure, which DFT may not use (4 atoms): 11 s on 4 vCPUs (AMD EPYC).", "The learned potential PET-OMat, screening and relaxations of candidate slabs, 3 runs (at most 96 atoms): from 28 s (1 face) to 38 s (7 faces) on 16 vCPUs, summing to 95 s.", "r²SCAN relaxation in a fixed cell, 4 runs (spin-polarised, cell with vacuum): from 2.9 min (24 atoms, 81 k-points, 4 steps) to 17 min (28 atoms, 54 k-points, 6 steps) on 16 vCPUs (AMD EPYC), summing to 33 min.", "r²SCAN single point, 5 runs (spin-polarised): from 45 s (8 atoms, 2,352 k-points) to 13 min (28 atoms, 112 k-points, cell with vacuum) on 16 vCPUs, summing to 28 min.", "r²SCAN single point, 2 runs (4 atoms, 4,480 k-points, spin-polarised): 3.6 to 5.1 min each on 4 vCPUs (AMD EPYC).", "Together these used 17 vCPU-hours.", "These runs were for 4 cuts of its faces together."]}}